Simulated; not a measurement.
{"formula": "C7H6ClNO2", "space_group": "P-1", "property": "Bader charges", "method": {"name": "r²SCAN+rVV10, with Bader's analysis of the density", "program": "our DFT code", "known_error": "In our tests on over 100 crystals, our DFT code's and VASP's mean charges of an element differed by 0.01 e in the median, and by about 0.3 e at most, in perchlorates, where our DFT code's match a calculation with all the electrons."}, "notes": ["Sites are numbered by element in the order of the structure's list, and are given only where an element's atoms differ by 0.05 e or more.", "A Bader charge is not an oxidation state: in a salt it's usually smaller, and in an alloy it also counts how the atoms share the space.", "Our own script averages the atoms' charges, and gives any maximum of the density on a bond between two like atoms of a non-metal or metalloid to those atoms.", "The remaining notes are on the crystal's structure and ground state.", "In a crystal of molecules, the gap in r²SCAN+rVV10 was typically 35 to 45% narrower than by G₀W₀ in our tests."], "values": {"mean_charges_e": {"C": 0.48, "H": 0.1, "O": -1.19, "N": -1.29, "Cl": -0.23}, "charges_of_unlike_sites_e": {"C1": 0.58, "C2": 0.69, "C3": 1.65, "C4": -0.01, "C5": 0.03, "C6": -0.01, "C7": 0.39, "H1": 0.1, "H2": 0.07, "H3": 0.1, "H4": 0.14, "H5": 0.08, "H6": 0.08, "O1": -1.23, "O2": -1.15}, "mean_basin_volumes_Å3": {"C": 8.7, "H": 5.7, "O": 15.3, "N": 15.1, "Cl": 29.3}}, "structure": {"cell": {"a": 3.692, "b": 5.624, "c": 16.972, "alpha": 94.34, "beta": 96.28, "gamma": 101.7}, "sites": [["C", "2i", 0.0129, 0.5042, 0.2639], ["C", "2i", 0.1672, 0.4585, 0.1391], ["C", "2i", 0.1823, 0.8906, 0.3509], ["C", "2i", 0.1905, 0.7497, 0.2742], ["C", "2i", 0.348, 0.7017, 0.1415], ["C", "2i", 0.361, 0.8497, 0.2112], ["C", "2i", 0.3818, 0.267, 0.4294], ["H", "2i", 0.1275, 0.5785, 0.689], ["H", "2i", 0.0979, 0.2689, 0.4405], ["H", "2i", 0.4762, 0.7709, 0.0911], ["H", "2i", 0.5049, 1.0391, 0.2159], ["H", "2i", 0.5331, 0.4486, 0.421], ["H", "2i", 0.478, 0.8064, 0.5211], ["O", "2i", 0.012, 0.8083, 0.4037], ["O", "2i", 0.3802, 0.1194, 0.3558], ["N", "2i", -0.0016, 0.6407, 0.8026], ["Cl", "2i", 0.1569, 0.2625, 0.0543]], "relaxed_in": "r²SCAN+rVV10", "starting_structure": "a measured one from the Crystallography Open Database"}, "ground_state": {"method": "r²SCAN+rVV10", "program": "our DFT code", "energy_above_hull_meV_per_atom": 297, "magnetic_order": "none"}, "notes_on_the_results": {"notes": ["The remaining notes are on the crystal's structure and ground state.", "Its volume ends 9% smaller than in the measured structure from which it began. The calculation leaves out thermal and zero-point expansion."]}, "run_times": {"this_property": ["Our DFT code, r²SCAN+rVV10 single point with Bader charges (34 atoms, 120 k-points): 23 s on 16 vCPUs (AMD EPYC)."]}}